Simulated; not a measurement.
{"formula": "Na2ZnGe2Se6", "space_group": "I4/mcm", "property": "effective masses", "method": {"name": "r²SCAN+rVV10 without spin–orbit coupling or phonons, as the bare bands' conductivity masses, averaged over each edge's carriers at 300 K", "program": "The DFT code and BoltzTraP2 26.3.1", "known_error": "In our tests against HSE06 with spin–orbit coupling, r²SCAN's mean masses were 8% off for the electrons of 12 semiconductors and 13% off for the holes of nine, which were mostly too light."}, "notes": ["A carrier's mass is the harmonic mean over directions.", "The distance to the next band is the least at one k-point, among the states within 0.1 eV of the edge.", "Coordinates of k are in the reciprocal axes of the conventional cell.", "The remaining notes are on the crystal's structure and ground state.", "The gap in r²SCAN+rVV10 is typically 20 to 30% too narrow, by our tests."], "structure": {"cell": {"a": 7.745, "c": 18.72}, "sites": [["Na", "8f", 0, 0, 0.1163], ["Zn", "4b", 0, 0.5, 0.25], ["Ge", "8g", 0, 0.5, 0.0857], ["Se", "8h", 0.164, 0.664, 0], ["Se", "16l", 0.1691, 0.6691, 0.3379]], "relaxed_in": "r²SCAN+rVV10", "starting_structure": "a measured one from the Crystallography Open Database"}, "values": {"electron_mass_mₑ": 0.46, "electron_masses_by_direction_mₑ": {"in the ab plane": 0.46, "along c": 0.45}, "electron_density_of_states_mass_mₑ": 0.44, "effective_density_of_conduction_states_at_300_K_per_cm3": 7.4e+18, "conduction_bottom_at": "zone-boundary point k = (0, 0, 1)", "distance_to_the_next_conduction_band_eV": 0.48, "hole_mass_mₑ": 0.83, "hole_masses_by_direction_mₑ": {"in the ab plane": 0.73, "along c": 1.1}, "hole_density_of_states_mass_mₑ": 2.4, "effective_density_of_valence_states_at_300_K_per_cm3": 9.6e+19, "valence_top_at": "near k = (0.22, 0.22, 0)", "distance_to_the_next_valence_band_eV": 0.0}, "ground_state": {"method": "r²SCAN+rVV10", "program": "dft", "energy_above_hull_meV_per_atom": 8, "magnetic_order": "none"}, "run_times": {"this_property": ["r²SCAN+rVV10 single point with band energies, 6 runs (22 atoms, 3×3×3 k-mesh): from 11 s (bands at 20 k-points) to 63 s (bands at 320 k-points) on 16 vCPUs (AMD EPYC), summing to 3.9 min.", "r²SCAN+rVV10 single point with band energies (22 atoms, 3×3×3 k-mesh, bands at 1 k-point): 18 s on 4 vCPUs (AMD EPYC).", "BoltzTraP2, band interpolation and Boltzmann transport (22 atoms, 7 bands, 433 irreducible k-points): 14 s on 4 vCPUs (Intel Xeon).", "Together these used 64 vCPU-minutes."]}}